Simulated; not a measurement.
{"formula": "RbPuGeTe3", "space_group": "P2_1/m", "property": "orbital make-up of the electronic states", "method": {"name": "r²SCAN+rVV10, with Löwdin's projections of the states", "program": "our DFT code", "known_error": "In our tests on 61 crystals, our DFT code and VASP agreed within 0.05 eV on a centre and 1 point on a share nine times in ten, but another choice of orbitals often changes a share by 10 to 60% of itself, and typically moves a centre by 0.1 eV, or by 0.3 for an early metal's d and 0.7 for a metal's p."}, "notes": ["Our DFT code projects the states on free atoms' orbitals, made orthogonal by Löwdin's method, and our own script averages over energy, so counts and shares are approximate.", "A shell's centre is the mean energy of the middle 80% of its filled states, over all its element's atoms, and its marks are the means around their 10% and 90% points. Its count includes its share of the bonds, so a formally empty shell has one too.", "Energies are from the valence-band top, and states are counted down to −12 eV, or −17 for Rb 4p, Pu 6d, Ge 4s, Ge 4p, Te 5s and Te 5p. A shell may have gaps between its marks, so its centre is a mean and needn't be a level. Weight in a distant band can pull a mark far out, and the centre too.", "In reality the 5f states of Pu are much changed by spin–orbit coupling and by correlation, which are left out, so their figures are only a rough guide.", "The shares of the highest filled and the lowest empty state are means over any states that are degenerate with them. Those within 0.3 eV can differ, since a flatter band nearby can outweigh that state.", "The rest of the states lies in shells that aren't named, such as most elements' outer s, or in no orbital, as between the atoms. Most metals' empty p shells aren't projected on, so their neighbours' counts and shares take in part of that weight.", "The d shell of Pu is wide enough to take in part of the neighbours' states, so its weight in the filled states can be too high.", "These states are calculated without spin–orbit coupling, which would split Rb 4p and Te 5p.", "The remaining notes are on the crystal's structure and ground state.", "A partly filled 5f shell has several states in r²SCAN, and a calculation can end in one that is up to 0.1 eV per atom above the lowest, with another gap and another ranking of the magnetic orders.", "With moments on an open 5f shell, the gap in r²SCAN+rVV10 was typically one to two thirds of HSE06's in our tests, both without spin–orbit coupling, which may narrow them.", "With spin–orbit coupling a gap in r²SCAN+rVV10 is usually too narrow, so it needn't be nearer the real one than the gap without.", "r²SCAN+rVV10 can choose the wrong magnetic order, or give one to a crystal that really has none."], "caution": "The crystal's structure or ground state is in some doubt; see the notes after the results.", "structure": {"cell": {"a": 9.275, "b": 4.315, "c": 11.945, "beta": 110.2}, "sites": [["Rb", "2e", 0.2322, 0.25, 0.2846], ["Pu", "2e", 0.6318, 0.25, 0.1628], ["Ge", "2e", 0.1203, 0.25, 0.5515], ["Te", "2e", 0.107, 0.25, 0.7706], ["Te", "2e", 0.6257, 0.25, 0.8989], ["Te", "2e", 0.6724, 0.25, 0.4365]], "relaxed_in": "r²SCAN+rVV10", "starting_structure": "a calculated one from the Alexandria database"}, "values": {"filled_shells": {"Rb 4p": {"electrons_per_atom": 6.0, "centre_eV": -11.53, "lower_mark_eV": -11.8, "upper_mark_eV": -11.2}, "Pu 6d": {"electrons_per_atom": 2.1, "centre_eV": null, "lower_mark_eV": null, "upper_mark_eV": -1.3}, "Pu 5f": {"electrons_per_atom": 5.4, "centre_eV": -0.73, "lower_mark_eV": -1.7, "upper_mark_eV": -0.2}, "Ge 4s": {"electrons_per_atom": 1.7, "centre_eV": -7.65, "lower_mark_eV": -11.7, "upper_mark_eV": -1.6}, "Ge 4p": {"electrons_per_atom": 2.3, "centre_eV": null, "lower_mark_eV": null, "upper_mark_eV": -1.3}, "Te 5s": {"electrons_per_atom": 1.7, "centre_eV": -10.66, "lower_mark_eV": -11.8, "upper_mark_eV": -8.1}, "Te 5p": {"electrons_per_atom": 4.4, "centre_eV": -2.12, "lower_mark_eV": -3.8, "upper_mark_eV": -0.9}}, "shares_within_0.3_eV_of_the_valence_band_top_percent": {"Pu 5f": 84, "Te 5p": 13, "Pu 6d": 1, "Ge 4p": 1, "the rest": 1}, "shares_within_0.3_eV_of_the_conduction_band_bottom_percent": {"Pu 5f": 84, "Te 5p": 6, "Ge 4p": 4, "Pu 6d": 4, "Ge 4s": 1, "Te 5s": 1, "the rest": 1}, "shares_of_the_highest_filled_state_percent": {"Pu 5f": 75, "Te 5p": 22, "Pu 6d": 1, "Ge 4p": 1, "the rest": 1}, "shares_of_the_lowest_empty_state_percent": {"Ge 4p": 47, "Te 5p": 19, "Ge 4s": 13, "Pu 5f": 7, "Te 5s": 5, "Pu 6d": 1, "the rest": 7}, "other_spins_edge_below_the_valence_band_top_eV": 0.4, "other_spins_edge_above_the_conduction_band_bottom_eV": 0.01, "top_and_bottom_have_opposite_spins": false}, "ground_state": {"method": "r²SCAN+rVV10", "program": "our DFT code", "energy_above_hull_meV_per_atom": 38, "magnetic_order": "ferromagnetic", "kind_of_order_is_decided_in_this_method": false}, "notes_on_the_results": {"notes": ["Part of Pu 6d lies far down, among the s bands, which pull its lower mark down to −10.7 eV, and can pull its centre too, which comes out at −3.58 eV, so neither is given as a value.", "Part of Ge 4p lies far down, among the s bands, which pull its lower mark down to −10.0 eV, and can pull its centre too, which comes out at −3.60 eV, so neither is given as a value.", "The highest energy at which Rb 4p holds most of the states is −11.30 eV, with no empty range between that and the next filled states.", "The remaining notes are on the crystal's structure and ground state.", "The ground state's moments on plutonium are the spins alone, without the orbital moments that spin–orbit coupling brings. The real moments on plutonium, and their order, may be quite different, or they may vanish.", "The magnetic order is undecided, since the lowest states are too close to rank with confidence."]}, "run_times": {"this_property": ["Our DFT code, r²SCAN+rVV10 single point with density of states (12 atoms, 84 k-points, 455-point k-mesh for the density of states, spin-polarised): 4.0 min on 16 vCPUs (Intel Xeon)."]}}